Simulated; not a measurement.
{"formula": "Sb2Se2S", "space_group": "R-3m", "property": "relaxed structure and formation energy", "method": {"name": "r²SCAN+rVV10", "program": "dft", "known_error": "On layered crystals in our tests, it missed measured formation enthalpies by 0.08 eV per atom and volumes by 1.9% on average. Its competing phases and elements may have used one too. Put on one zero, their energies agreed within 0.13 meV per atom in nine of ten, but about one magnetic run in fifty ended in another state."}, "notes": ["A learned potential took the relaxation's first steps, and DFT finished it. No distortion of lower symmetry was looked for, except any that an order of spins or orbitals brings, so the crystal may be unstable against one.", "The hull is built from a list of measured and predicted phases of these elements, in the same method. Most of those were relaxed by a learned potential and then loosely by DFT, which in a few left the potential's cell as it was.", "The formation energy is relative to rhombohedral Sb, trigonal Se and orthorhombic S₈.", "With spin–orbit coupling a gap in r²SCAN+rVV10 is usually too narrow, so it needn't be nearer the real one than the gap without."], "caution": "Some of these results are doubtful; see the notes after them.", "values": {"formation_energy_eV_per_atom": -0.275, "energy_above_hull_meV_per_atom": 24, "cohesive_energy_eV_per_atom": 3.09, "band_gap_eV": 0.12, "gap_is_direct": true, "least_direct_gap_eV": 0.12, "density_g_per_cm3": 5.5, "volume_Å3_per_atom": 26.18, "magnetic_order": "none", "formation_energy_with_spin_orbit_eV_per_atom": -0.266, "band_gap_with_spin_orbit_eV": 0.0, "states_at_fermi_level_with_spin_orbit_per_eV_per_atom": 0.001, "dimensions_of_bonding": 2, "is_polar": false, "nearest_neighbours_Å": {"Sb–Se": 2.78, "Sb–S": 2.9}, "neighbours": {"Sb": "3 Se at 2.78 Å and 3 S at 2.90 Å", "Se": "3 Sb at 2.78 Å", "S": "6 Sb at 2.90 Å"}, "shortest_distances_of_other_pairs_Å": {"Sb–Sb": 3.98}, "lowest_mixture_of_other_formulas": [{"formula": "Sb2Se3", "space_group": "Pnma", "share_of_atoms": 0.667, "formation_energy_eV_per_atom": -0.289, "structure_is_from": "the Materials Project"}, {"formula": "Sb2S3", "space_group": "Pnma", "share_of_atoms": 0.333, "formation_energy_eV_per_atom": -0.319, "structure_is_from": "the Materials Project"}], "energy_above_that_mixture_meV_per_atom": 24}, "measured": ["Measured on Sb2Se2S (alloy, Pnma): band gap 1.25 eV (nanostructure, optical absorption)."], "structure": {"cell": {"a": 3.984, "c": 28.56}, "sites": [["Sb", "6c", 0, 0, 0.395], ["Se", "6c", 0, 0, 0.2169], ["S", "3a", 0, 0, 0]], "relaxed_in": "r²SCAN+rVV10", "before_relaxation": {"source": "a calculated one from the Alexandria database", "space_group": "R-3m", "cell": {"a": 4.022, "c": 30.048}, "sites": [["Sb", "6c", 0, 0, 0.3922], ["Se", "6c", 0, 0, 0.2219], ["S", "3a", 0, 0, 0]]}}, "notes_on_the_results": {"notes": ["The values with spin–orbit coupling rest on a further run, with no atom moved. All the others leave it out. The states at the Fermi level that it has with the coupling are averaged over about 0.1 eV, and the mesh of k-points doesn't resolve so few.", "With a gap as narrow as this crystal's, r²SCAN+rVV10 can put the wrong valley lowest, as it does in Ge.", "Through its 3 Se and 3 S, Sb shares edges with 9 Sb, and corners with 3 Sb (Sb–S–Sb 180°).", "The strongest bonds, judged by their lengths, form layers, and the shortest contact between those is Se–Se at 3.68 Å.", "Learned potentials relaxed some other structures of this formula and put them higher, and DFT didn't calculate them, so one may still be lower.", "No moments survive from a start with parallel spins.", "The band gap is direct, at Γ.", "With spin–orbit coupling any gap is at most 0.02 eV.", "In r²SCAN+rVV10, a gap as narrow as this crystal's is often half the real one, or less."]}, "run_times": {"relaxation_and_ground_state": ["The learned potential PET-MAD, first guess at the structure, which DFT may not use (5 atoms): 17 s on 4 vCPUs (AMD EPYC).", "r²SCAN+rVV10 single point, 4 runs (5 atoms, 100 k-points): from 4 s (spin-polarised) to 9 s (light settings) on 4 vCPUs, summing to 23 s.", "r²SCAN+rVV10 relaxation, 2 runs (5 atoms): 9 s (147 k-points, 6 steps) and 12 s (392 k-points, 5 steps) on 4 vCPUs (Intel Xeon 6975P-C).", "r²SCAN+rVV10 single point with band energies, 3 runs (5 atoms, 242 k-points): from 6 s (bands at 10 k-points) to 8 s (bands at 104 k-points) on 4 vCPUs (AMD EPYC), summing to 20 s.", "r²SCAN+rVV10+SOC single point with band energies (5 atoms, 100 k-points, bands at 7 k-points): 7 s on 4 vCPUs (AMD EPYC).", "r²SCAN+rVV10+SOC single point with density of states (5 atoms, 169 k-points, 1,352-point k-mesh for the density of states): 30 s on 16 vCPUs (AMD EPYC).", "Together these used 14 vCPU-minutes."]}}